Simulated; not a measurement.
{"material": "NbS on Ge(110)", "family": "metallic compounds on silicon and germanium", "design": {"semiconductor": "Ge", "face": "(110)", "contact": "NbS"}, "name": "NbS on Ge(110)", "semiconductor": "Ge", "semiconductor_face": "(110)", "contact": "NbS", "contact_structure": "relaxed from COD 1539266", "contact_space_group": "P6_3/mmc", "spin": "none, so any magnetic order is left out", "terminating_element": null, "segregated_element": null, "method": "Periodic cells of alternating semiconductor and contact, each with two interfaces and its own orientation of the contact, which takes the strain. The learned potential PET-MAD chose each cell's endings and arrangement. Our DFT code then relaxed all but the semiconductor's middle in r²SCAN (PAW, 480 eV). A barrier joins r²SCAN's Fermi level to the bulk's HSE06 band edges through the electrostatic potential in that middle, with spin–orbit coupling in the valence edge. It and the interface energy are means of the cell's two interfaces. The interface energy is against the bulk semiconductor and the strained contact, whose strain energy is the learned potential's, at the chemical potentials given, which are in the middle of any range that is left free, and against the pure element for any added atoms. That with no reservoir has each cell at the potentials that favour it least, of those that the two crystals allow. A relaxation has settled once its forces are under 0.12 eV/Å and the next step promises under 0.03 eV, or once they are under 0.35 eV/Å and two steps have gained under 0.03 eV.", "check_against_measurements": {"summary": "This method failed its comparison with measurements on such contacts. Against published barriers of 12 compound contacts on Si and Ge, half of them sputtered nitrides and most with one reading, it was 0.30 eV off (root mean square). The difference between two contacts was 0.36 eV off, which is worse than the 0.26 eV of predicting none, and had the right sign in only 7 of 18 pairs that differ by 0.2 eV or more. Three of the nitrides, including the worst miss, had an amorphous layer at the interface, which the calculation lacks, but it fails without them too. SiGe and interface energies are unchecked. So these values are this method's, and aren't known to be a real contact's.", "properties": {}}, "known_limit": "In the comparison with measurements, six of the seven contacts on Ge whose electron barriers were calculated under 0.35 eV measure 0.49 to 0.60 eV. So a low calculated electron barrier on Ge, or a high one for holes, is probably not a real contact's.", "notes": ["every interface is clean and at 0 K; the search lets the outer 3 to 4 Å of each crystal mix, which for a reactive metal can take up most or all of the contact, as that may be only 11 Å thick", "the search is short and can miss the lowest arrangement, and the barriers have no image lowering or band bending", "the k-mesh is shifted to leave out the zone's centre, so states at a band's very edge aren't sampled; a negative barrier means that the Fermi level lies in the band, and its size is rough", "VASP supplied the band edges' small steps from the k-mesh to the true extrema, and the spin–orbit shift"], "caution": "Some of these results are doubtful; see the notes after them.", "electron_barrier_eV": 0.56, "hole_barrier_eV": 0.09, "hse06_band_gap_eV": 0.65, "interface_energy_J_per_m2": 0.38, "interface_energy_with_no_reservoir_J_per_m2": 1.34, "values_are": "means over the cells", "cells_without_a_result": 0, "barrier_standard_error_eV": 0.16, "barrier_standard_error_is": "from these cells' scatter", "chemical_potentials_against_the_elements_eV": {"Ge": 0.0, "Nb": -1.07, "S": -1.07}, "cells": [{"contact_face": "(0001)", "contact_strains_percent": [1.4, -0.6], "area_angstrom2": 113.9, "formula": "Ge124Nb60S74", "electron_barrier_eV": 0.67, "hole_barrier_eV": -0.02, "interface_energy_J_per_m2": 0.26, "k_mesh": [6, 2, 1], "largest_force_eV_per_angstrom": 0.063, "relaxation_settled": true, "thickest_mixed_layer_angstrom": 0.9, "contact_atoms": 134, "contact_atoms_over_3.6_angstrom_from_the_semiconductors": 110, "structure_from_the_learned_potential": {"lattice_angstrom": [[0.0, 5.676, 0.0], [-20.067, 0.0, 0.0], [6.88, 2.245, 44.695]], "species": ["Nb", "Nb", "Nb", "Nb", "Nb", "Nb", "Nb", "Nb", "Nb", "Nb", "Nb", "Nb", "S", "S", "S", "S", "S", "S", "S", "S", "S", "S", "S", "S", "Ge", "Ge", "Ge", "Ge", "Ge", "Ge", "Ge", "S", "Ge", "Ge", "Ge", "Ge", "Ge", "Ge", "Ge", "Ge", "Ge", "Ge", "Ge", "Ge", "Ge", "Ge", "Ge", "Ge", "Ge", "Ge", "Ge", "Ge", "Ge", "Ge", "Ge", "Ge", "Ge", "Ge", "Ge", "Ge", "Ge", "Ge", "Ge", "Ge", "Ge", "Ge", "Ge", "Ge", "Ge", "Ge", "Ge", "Ge", "Ge", "Ge", "Ge", "Ge", "Ge", "Ge", "Ge", "Ge", "Ge", "Ge", "Ge", "Ge", "Ge", "Ge", "Ge", "Ge", "Ge", "Ge", "Ge", "Ge", "Ge", "Ge", "Ge", "Ge", "Ge", "Ge", "Ge", "Ge", "Ge", "Ge", "Ge", "Ge", "Ge", "Ge", "Ge", "Ge", "Ge", "Ge", "Ge", "Ge", "Ge", "Ge", "Ge", "Ge", "Ge", "Ge", "Ge", "Ge", "Ge", "Ge", "Ge", "Ge", "Ge", "Ge", "Ge", "Ge", "Ge", "Ge", "Ge", "Ge", "Ge", "Ge", "Ge", "Ge", "Ge", "Ge", "Ge", "Ge", "Ge", "Ge", "S", "Ge", "Ge", "Ge", "Ge", "Ge", "Ge", "Ge", "S", "S", "S", "S", "S", "S", "S", "S", "S", "S", "S", "S", "Nb", "Nb", "Nb", "Nb", "Nb", "Nb", "Nb", "Nb", "Nb", "Nb", "Nb", "Nb", "S", "S", "S", "S", "S", "S", "S", "S", "S", "S", "S", "S", "Nb", "Nb", "Nb", "Nb", "Nb", "Nb", "Nb", "Nb", "Nb", "Nb", "Nb", "Nb", "S", "S", "S", "S", "S", "S", "S", "S", "S", "S", "S", "S", "Nb", "Nb", "Nb", "Nb", "Nb", "Nb", "Nb", "Nb", "Nb", "Nb", "Nb", "Nb", "S", "S", "S", "S", "S", "S", "S", "S", "S", "S", "S", "S", "Nb", "Nb", "Nb", "Nb", "Nb", "Nb", "Nb", "Nb", "Nb", "Nb", "Nb", "Nb", "S", "S", "S", "S", "S", "S", "S", "S", "S", "S", "S", "S"], "cartesian_positions_angstrom": [[-7.225, 3.591, -15.82], [-17.356, 3.579, -15.762], [-3.923, 3.61, -15.792], [-0.617, 3.593, -15.762], [-10.584, 3.584, -15.726], [-5.59, 1.275, -15.684], [-18.996, 1.264, -15.65], [-14.01, 3.584, -15.692], [-2.258, 1.265, -15.65], [-8.916, 1.31, -15.629], [-15.675, 1.301, -15.584], [-12.296, 1.328, -15.537], [-19.026, 4.753, -14.358], [-5.583, 4.783, -14.387], [-12.279, 4.793, -14.289], [-2.276, 4.775, -14.356], [-8.86, 4.807, -14.34], [-15.734, 4.799, -14.278], [-3.969, 1.955, -14.033], [-0.585, 1.922, -14.005], [-7.228, 1.95, -14.01], [-17.396, 1.938, -13.956], [-10.537, 1.942, -13.917], [-14.027, 1.934, -13.892], [-7.88, 4.086, -12.219], [-12.2, 4.318, -11.966], [-16.347, 4.298, -11.976], [-10.12, 3.024, -11.831], [-18.806, 3.536, -11.904], [-14.249, 2.985, -11.785], [-4.52, 3.32, -11.678], [-2.249, 2.882, -11.369], [-7.947, 0.108, -10.261], [-19.882, 5.479, -10.245], [-5.835, 1.528, -10.149], [-18.192, 1.624, -10.135], [-16.158, 0.194, -10.076], [-2.008, 1.079, -10.062], [-4.116, 5.428, -10.127], [-12.062, 0.119, -10.012], [-10.006, 1.438, -9.989], [-14.095, 1.454, -9.915], [-7.954, 4.357, -8.136], [-1.98, 2.705, -8.084], [-16.135, 4.336, -8.079], [-0.023, 4.265, -8.074], [-12.037, 4.279, -8.047], [-6.003, 2.813, -8.04], [-9.981, 2.898, -8.019], [-18.105, 2.845, -8.011], [-14.096, 2.924, -7.98], [-3.981, 4.189, -8.011], [-14.047, 1.419, -6.02], [-10.033, 1.419, -6.02], [-6.02, 1.419, -6.02], [-2.007, 1.419, -6.02], [-18.06, 1.419, -6.02], [-12.04, 0.0, -6.02], [-8.027, 0.0, -6.02], [-4.013, 0.0, -6.02], [0.0, 0.0, -6.02], [-16.053, 0.0, -6.02], [-12.04, 4.257, -4.013], [-8.027, 4.257, -4.013], [-4.013, 4.257, -4.013], [0.0, 4.257, -4.013], [-16.053, 4.257, -4.013], [-10.033, 2.838, -4.013], [-6.02, 2.838, -4.013], [-2.007, 2.838, -4.013], [-18.06, 2.838, -4.013], [-14.047, 2.838, -4.013], [-10.033, 1.419, -2.007], [-6.02, 1.419, -2.007], [-2.007, 1.419, -2.007], [-18.06, 1.419, -2.007], [-14.047, 1.419, -2.007], [-8.027, 0.0, -2.007], [-4.013, 0.0, -2.007], [0.0, 0.0, -2.007], [-16.053, 0.0, -2.007], [-12.04, 0.0, -2.007], [-8.027, 4.257, 0.0], [-4.013, 4.257, 0.0], [0.0, 4.257, 0.0], [-16.053, 4.257, 0.0], [-12.04, 4.257, 0.0], [-6.02, 2.838, 0.0], [-2.007, 2.838, 0.0], [-18.06, 2.838, 0.0], [-14.047, 2.838, 0.0], [-10.033, 2.838, 0.0], [-6.02, 1.419, 2.007], [-2.007, 1.419, 2.007], [-18.06, 1.419, 2.007], [-14.047, 1.419, 2.007], [-10.033, 1.419, 2.007], [-4.013, 0.0, 2.007], [0.0, 0.0, 2.007], [-16.053, 0.0, 2.007], [-12.04, 0.0, 2.007], [-8.027, 0.0, 2.007], [-4.013, 4.257, 4.013], [0.0, 4.257, 4.013], [-16.053, 4.257, 4.013], [-12.04, 4.257, 4.013], [-8.027, 4.257, 4.013], [-2.007, 2.838, 4.013], [-18.06, 2.838, 4.013], [-14.047, 2.838, 4.013], [-10.033, 2.838, 4.013], [-6.02, 2.838, 4.013], [-2.007, 1.419, 6.02], [-18.06, 1.419, 6.02], [-14.047, 1.419, 6.02], [-10.033, 1.419, 6.02], [-6.02, 1.419, 6.02], [0.0, 0.0, 6.02], [-16.053, 0.0, 6.02], [-12.04, 0.0, 6.02], [-8.027, 0.0, 6.02], [-4.013, 0.0, 6.02], [-11.992, 4.169, 7.98], [-2.042, 2.907, 8.009], [-7.982, 4.249, 8.011], [-16.106, 4.194, 8.02], [-0.02, 4.28, 8.039], [-14.05, 2.813, 8.049], [-5.996, 2.832, 8.072], [-4.041, 4.393, 8.083], [-9.952, 2.759, 8.079], [-18.134, 2.738, 8.135], [-11.993, 5.636, 9.917], [-16.082, 5.653, 9.99], [-14.025, 1.296, 10.013], [-1.903, 1.667, 10.124], [-4.01, 0.341, 10.06], [-9.928, 1.221, 10.073], [-7.889, 5.473, 10.132], [-0.189, 5.562, 10.149], [-6.203, 1.62, 10.243], [-18.144, 1.304, 10.257], [-3.769, 4.21, 11.367], [-1.503, 3.771, 11.686], [-11.837, 4.105, 11.789], [-7.292, 3.565, 11.9], [-15.962, 4.067, 11.835], [-9.741, 2.789, 11.975], [-13.884, 2.771, 11.97], [-18.205, 3.0, 12.214], [-12.052, 5.153, 13.897], [-15.543, 5.146, 13.921], [-8.684, 5.146, 13.958], [-18.852, 5.137, 14.016], [-5.428, 5.162, 14.008], [-2.042, 5.131, 14.036], [-10.347, 2.288, 14.281], [-3.732, 2.311, 14.357], [-17.219, 2.282, 14.342], [-13.802, 2.295, 14.293], [-0.426, 2.306, 14.39], [-7.051, 2.334, 14.361], [-13.784, 0.087, 15.54], [-10.402, 0.112, 15.586], [-17.161, 0.104, 15.632], [-3.751, 0.147, 15.652], [-12.067, 3.501, 15.695], [-7.082, 0.147, 15.651], [-0.421, 0.138, 15.687], [-15.495, 3.502, 15.727], [-5.389, 3.489, 15.763], [-2.086, 3.474, 15.795], [-8.724, 3.504, 15.763], [-18.85, 3.495, 15.823], [-2.091, 1.346, 17.299], [-0.427, 4.199, 17.624], [-5.416, 1.353, 17.277], [-3.754, 4.204, 17.6], [-8.773, 1.353, 17.238], [-7.082, 4.199, 17.583], [-12.109, 1.349, 17.162], [-10.439, 4.198, 17.548], [-15.444, 1.346, 17.184], [-13.77, 4.192, 17.508], [-18.8, 1.343, 17.28], [-17.118, 4.192, 17.584], [-3.76, 0.687, 19.026], [-2.094, 2.983, 19.163], [-7.101, 0.69, 18.993], [-5.42, 2.984, 19.148], [-10.454, 0.687, 18.958], [-8.766, 2.979, 19.122], [-13.766, 0.68, 18.938], [-12.106, 2.963, 19.09], [-17.092, 0.694, 18.978], [-15.431, 2.964, 19.1], [-0.409, 0.695, 19.021], [-18.801, 2.978, 19.143], [-2.09, 5.136, 20.539], [-0.411, 2.306, 20.915], [-5.438, 5.133, 20.529], [-3.765, 2.302, 20.923], [-8.774, 5.132, 20.506], [-7.101, 2.301, 20.899], [-12.105, 5.117, 20.484], [-10.436, 2.292, 20.876], [-15.431, 5.123, 20.483], [-13.764, 2.283, 20.863], [-18.791, 5.14, 20.511], [-17.109, 2.301, 20.881], [-3.77, 0.138, 22.293], [-2.095, 3.528, 22.451], [-7.105, 0.141, 22.285], [-5.436, 3.529, 22.452], [-10.44, 0.131, 22.265], [-8.759, 3.523, 22.436], [-13.764, 0.125, 22.25], [-12.094, 3.513, 22.416], [-17.106, 0.127, 22.25], [-15.43, 3.517, 22.407], [-0.404, 0.129, 22.278], [-18.797, 3.526, 22.424], [-2.093, 1.355, 23.818], [-0.412, 4.194, 24.187], [-5.437, 1.372, 23.836], [-3.771, 4.21, 24.214], [-8.765, 1.362, 23.822], [-7.097, 4.214, 24.212], [-12.1, 1.353, 23.798], [-10.427, 4.199, 24.189], [-15.437, 1.352, 23.774], [-13.764, 4.197, 24.167], [-18.791, 1.349, 23.784], [-17.112, 4.197, 24.158], [-3.767, 0.697, 25.6], [-2.108, 2.968, 25.722], [-7.093, 0.697, 25.609], [-5.433, 2.979, 25.762], [-10.432, 0.68, 25.575], [-8.743, 2.971, 25.74], [-13.778, 0.674, 25.548], [-12.096, 2.967, 25.703], [-17.105, 0.677, 25.535], [-15.439, 2.971, 25.671], [-0.398, 0.684, 25.555], [-18.788, 2.966, 25.678], [-2.082, 5.142, 27.114], [-0.402, 2.315, 27.42], [-5.431, 5.141, 27.188], [-3.758, 2.312, 27.518], [-8.76, 5.134, 27.149], [-7.093, 2.306, 27.539], [-12.117, 5.131, 27.113], [-10.428, 2.302, 27.461], [-15.445, 5.127, 27.098], [-13.785, 2.301, 27.421], [-18.774, 5.134, 27.075], [-17.111, 2.311, 27.401]]}, "structure_relaxed_in_r2scan": {"lattice_angstrom": [[0.0, 5.676, 0.0], [-20.067, 0.0, 0.0], [6.863, 2.275, 44.684]], "species": ["Nb", "Nb", "Nb", "Nb", "Nb", "Nb", "Nb", "Nb", "Nb", "Nb", "Nb", "Nb", "S", "S", "S", "S", "S", "S", "S", "S", "S", "S", "S", "S", "Ge", "Ge", "Ge", "Ge", "Ge", "Ge", "Ge", "S", "Ge", "Ge", "Ge", "Ge", "Ge", "Ge", "Ge", "Ge", "Ge", "Ge", "Ge", "Ge", "Ge", "Ge", "Ge", "Ge", "Ge", "Ge", "Ge", "Ge", "Ge", "Ge", "Ge", "Ge", "Ge", "Ge", "Ge", "Ge", "Ge", "Ge", "Ge", "Ge", "Ge", "Ge", "Ge", "Ge", "Ge", "Ge", "Ge", "Ge", "Ge", "Ge", "Ge", "Ge", "Ge", "Ge", "Ge", "Ge", "Ge", "Ge", "Ge", "Ge", "Ge", "Ge", "Ge", "Ge", "Ge", "Ge", "Ge", "Ge", "Ge", "Ge", "Ge", "Ge", "Ge", "Ge", "Ge", "Ge", "Ge", "Ge", "Ge", "Ge", "Ge", "Ge", "Ge", "Ge", "Ge", "Ge", "Ge", "Ge", "Ge", "Ge", "Ge", "Ge", "Ge", "Ge", "Ge", "Ge", "Ge", "Ge", "Ge", "Ge", "Ge", "Ge", "Ge", "Ge", "Ge", "Ge", "Ge", "Ge", "Ge", "Ge", "Ge", "Ge", "Ge", "Ge", "Ge", "Ge", "Ge", "Ge", "S", "Ge", "Ge", "Ge", "Ge", "Ge", "Ge", "Ge", "S", "S", "S", "S", "S", "S", "S", "S", "S", "S", "S", "S", "Nb", "Nb", "Nb", "Nb", "Nb", "Nb", "Nb", "Nb", "Nb", "Nb", "Nb", "Nb", "S", "S", "S", "S", "S", "S", "S", "S", "S", "S", "S", "S", "Nb", "Nb", "Nb", "Nb", "Nb", "Nb", "Nb", "Nb", "Nb", "Nb", "Nb", "Nb", "S", "S", "S", "S", "S", "S", "S", "S", "S", "S", "S", "S", "Nb", "Nb", "Nb", "Nb", "Nb", "Nb", "Nb", "Nb", "Nb", "Nb", "Nb", "Nb", "S", "S", "S", "S", "S", "S", "S", "S", "S", "S", "S", "S", "Nb", "Nb", "Nb", "Nb", "Nb", "Nb", "Nb", "Nb", "Nb", "Nb", "Nb", "Nb", "S", "S", "S", "S", "S", "S", "S", "S", "S", "S", "S", "S"], "cartesian_positions_angstrom": [[-7.204, 3.557, -15.793], [-17.357, 3.559, -15.745], [-3.931, 3.574, -15.773], [-0.59, 3.572, -15.744], [-10.546, 3.567, -15.686], [-5.586, 1.264, -15.659], [-18.991, 1.275, -15.63], [-14.015, 3.568, -15.653], [-2.249, 1.255, -15.581], [-8.902, 1.304, -15.595], [-15.667, 1.302, -15.552], [-12.28, 1.339, -15.48], [-19.015, 4.728, -14.345], [-5.568, 4.741, -14.351], [-12.266, 4.775, -14.241], [-2.264, 4.751, -14.344], [-8.834, 4.78, -14.297], [-15.73, 4.78, -14.238], [-3.981, 1.925, -13.972], [-0.56, 1.892, -13.958], [-7.205, 1.871, -13.978], [-17.389, 1.896, -13.93], [-10.508, 1.92, -13.867], [-14.026, 1.912, -13.845], [-7.856, 4.079, -12.144], [-12.196, 4.277, -11.925], [-16.349, 4.252, -11.927], [-10.102, 3.039, -11.785], [-18.798, 3.531, -11.831], [-14.252, 2.973, -11.752], [-4.512, 3.302, -11.563], [-2.264, 2.971, -11.27], [-8.022, 0.108, -10.244], [-19.869, 5.474, -10.241], [-5.892, 1.509, -10.14], [-18.166, 1.619, -10.126], [-16.146, 0.172, -10.058], [-1.983, 1.084, -10.043], [-4.123, 5.465, -10.1], [-12.072, 0.098, -9.985], [-10.049, 1.454, -9.957], [-14.091, 1.44, -9.894], [-7.968, 4.353, -8.125], [-1.97, 2.719, -8.073], [-16.134, 4.316, -8.065], [-0.016, 4.274, -8.063], [-12.048, 4.266, -8.025], [-6.014, 2.818, -8.033], [-9.997, 2.914, -8.001], [-18.104, 2.84, -8.006], [-14.096, 2.922, -7.97], [-3.981, 4.175, -8.001], [-14.047, 1.419, -6.02], [-10.033, 1.419, -6.02], [-6.02, 1.419, -6.02], [-2.007, 1.419, -6.02], [-18.06, 1.419, -6.02], [-12.04, 0.0, -6.02], [-8.027, 0.0, -6.02], [-4.013, 0.0, -6.02], [0.0, 0.0, -6.02], [-16.053, 0.0, -6.02], [-12.04, 4.257, -4.013], [-8.027, 4.257, -4.013], [-4.013, 4.257, -4.013], [0.0, 4.257, -4.013], [-16.053, 4.257, -4.013], [-10.033, 2.838, -4.013], [-6.02, 2.838, -4.013], [-2.007, 2.838, -4.013], [-18.06, 2.838, -4.013], [-14.047, 2.838, -4.013], [-10.033, 1.419, -2.007], [-6.02, 1.419, -2.007], [-2.007, 1.419, -2.007], [-18.06, 1.419, -2.007], [-14.047, 1.419, -2.007], [-8.027, 0.0, -2.007], [-4.013, 0.0, -2.007], [0.0, 0.0, -2.007], [-16.053, 0.0, -2.007], [-12.04, 0.0, -2.007], [-8.027, 4.257, 0.0], [-4.013, 4.257, 0.0], [0.0, 4.257, 0.0], [-16.053, 4.257, 0.0], [-12.04, 4.257, 0.0], [-6.02, 2.838, 0.0], [-2.007, 2.838, 0.0], [-18.06, 2.838, 0.0], [-14.047, 2.838, 0.0], [-10.033, 2.838, 0.0], [-6.02, 1.419, 2.007], [-2.007, 1.419, 2.007], [-18.06, 1.419, 2.007], [-14.047, 1.419, 2.007], [-10.033, 1.419, 2.007], [-4.013, 0.0, 2.007], [0.0, 0.0, 2.007], [-16.053, 0.0, 2.007], [-12.04, 0.0, 2.007], [-8.027, 0.0, 2.007], [-4.013, 4.257, 4.013], [0.0, 4.257, 4.013], [-16.053, 4.257, 4.013], [-12.04, 4.257, 4.013], [-8.027, 4.257, 4.013], [-2.007, 2.838, 4.013], [-18.06, 2.838, 4.013], [-14.047, 2.838, 4.013], [-10.033, 2.838, 4.013], [-6.02, 2.838, 4.013], [-2.007, 1.419, 6.02], [-18.06, 1.419, 6.02], [-14.047, 1.419, 6.02], [-10.033, 1.419, 6.02], [-6.02, 1.419, 6.02], [0.0, 0.0, 6.02], [-16.053, 0.0, 6.02], [-12.04, 0.0, 6.02], [-8.027, 0.0, 6.02], [-4.013, 0.0, 6.02], [-11.989, 4.17, 7.97], [-2.038, 2.92, 8.002], [-7.981, 4.253, 8.004], [-16.087, 4.179, 8.002], [-0.004, 4.276, 8.033], [-14.037, 2.826, 8.026], [-6.002, 2.821, 8.063], [-4.049, 4.376, 8.074], [-9.951, 2.777, 8.065], [-18.117, 2.74, 8.126], [-11.991, 5.649, 9.897], [-16.035, 5.634, 9.961], [-14.012, 1.314, 9.985], [-1.898, 1.63, 10.101], [-4.036, 0.334, 10.046], [-9.937, 1.242, 10.056], [-7.916, 5.473, 10.124], [-0.129, 5.584, 10.142], [-6.215, 1.62, 10.24], [-18.062, 1.306, 10.244], [-3.754, 4.122, 11.274], [-1.508, 3.795, 11.566], [-11.828, 4.112, 11.754], [-7.284, 3.566, 11.832], [-15.979, 4.045, 11.788], [-9.729, 2.835, 11.928], [-13.884, 2.808, 11.926], [-18.225, 3.003, 12.151], [-12.048, 5.165, 13.851], [-15.565, 5.157, 13.873], [-8.682, 5.178, 13.936], [-18.866, 5.202, 13.985], [-5.447, 5.181, 13.964], [-2.023, 5.144, 13.976], [-10.344, 2.296, 14.24], [-3.741, 2.32, 14.348], [-17.237, 2.294, 14.301], [-13.807, 2.302, 14.243], [-0.435, 2.33, 14.359], [-7.058, 2.343, 14.35], [-13.792, 0.062, 15.486], [-10.406, 0.097, 15.557], [-17.169, 0.095, 15.602], [-3.756, 0.141, 15.585], [-12.056, 3.506, 15.656], [-7.081, 0.122, 15.637], [-0.419, 0.131, 15.665], [-15.526, 3.507, 15.69], [-5.414, 3.499, 15.749], [-2.073, 3.497, 15.778], [-8.715, 3.514, 15.75], [-18.865, 3.516, 15.8], [-2.098, 1.352, 17.248], [-0.424, 4.199, 17.599], [-5.41, 1.349, 17.231], [-3.753, 4.215, 17.569], [-8.785, 1.344, 17.193], [-7.092, 4.198, 17.566], [-12.119, 1.346, 17.118], [-10.454, 4.197, 17.516], [-15.436, 1.344, 17.137], [-13.776, 4.19, 17.461], [-18.794, 1.346, 17.228], [-17.115, 4.195, 17.55], [-3.762, 0.714, 18.978], [-2.109, 2.972, 19.121], [-7.111, 0.715, 18.946], [-5.413, 2.975, 19.102], [-10.469, 0.709, 18.915], [-8.769, 2.96, 19.08], [-13.769, 0.698, 18.895], [-12.107, 2.941, 19.049], [-17.093, 0.715, 18.928], [-15.44, 2.939, 19.061], [-0.411, 0.721, 18.967], [-18.803, 2.955, 19.106], [-2.09, 5.141, 20.522], [-0.416, 2.306, 20.894], [-5.441, 5.14, 20.517], [-3.767, 2.307, 20.908], [-8.776, 5.134, 20.492], [-7.102, 2.308, 20.878], [-12.108, 5.116, 20.473], [-10.442, 2.294, 20.856], [-15.434, 5.116, 20.47], [-13.767, 2.283, 20.837], [-18.794, 5.136, 20.492], [-17.111, 2.296, 20.861], [-3.772, 0.128, 22.283], [-2.1, 3.562, 22.45], [-7.11, 0.132, 22.278], [-5.441, 3.559, 22.445], [-10.448, 0.113, 22.261], [-8.759, 3.556, 22.431], [-13.766, 0.109, 22.247], [-12.096, 3.537, 22.415], [-17.107, 0.107, 22.243], [-15.435, 3.541, 22.409], [-0.404, 0.11, 22.271], [-18.804, 3.559, 22.422], [-2.096, 1.373, 23.831], [-0.413, 4.209, 24.2], [-5.439, 1.386, 23.855], [-3.772, 4.229, 24.222], [-8.765, 1.376, 23.835], [-7.099, 4.229, 24.219], [-12.105, 1.36, 23.814], [-10.43, 4.211, 24.2], [-15.44, 1.362, 23.784], [-13.767, 4.205, 24.175], [-18.791, 1.363, 23.798], [-17.117, 4.203, 24.17], [-3.767, 0.731, 25.632], [-2.115, 2.956, 25.763], [-7.1, 0.729, 25.643], [-5.438, 2.972, 25.796], [-10.437, 0.71, 25.611], [-8.739, 2.961, 25.776], [-13.794, 0.694, 25.589], [-12.096, 2.954, 25.745], [-17.098, 0.697, 25.571], [-15.446, 2.954, 25.713], [-0.405, 0.714, 25.586], [-18.796, 2.948, 25.725], [-2.092, 5.152, 27.142], [-0.414, 2.324, 27.464], [-5.432, 5.158, 27.229], [-3.771, 2.329, 27.555], [-8.754, 5.15, 27.174], [-7.089, 2.327, 27.572], [-12.116, 5.147, 27.124], [-10.424, 2.327, 27.498], [-15.454, 5.13, 27.12], [-13.797, 2.321, 27.46], [-18.784, 5.146, 27.092], [-17.11, 2.318, 27.444]]}}, {"contact_face": "(0001)", "contact_strains_percent": [1.4, -0.6], "area_angstrom2": 113.9, "formula": "Ge131Nb60S72", "electron_barrier_eV": 0.77, "hole_barrier_eV": -0.12, "interface_energy_J_per_m2": 0.29, "k_mesh": [4, 2, 1], "largest_force_eV_per_angstrom": 0.109, "relaxation_settled": true, "thickest_mixed_layer_angstrom": 0.0, "contact_atoms": 132, "contact_atoms_over_3.6_angstrom_from_the_semiconductors": 113, "structure_from_the_learned_potential": {"lattice_angstrom": [[-8.027, 5.676, 0.0], [-4.013, -11.351, 0.0], [-3.013, 1.321, 45.892]], "species": ["Nb", "Nb", "Nb", "Nb", "Nb", "Nb", "Nb", "Nb", "Nb", "Nb", "Nb", "Nb", "S", "S", "S", "S", "S", "S", "S", "S", "S", "S", "S", "S", "Ge", "Ge", "Ge", "Ge", "Ge", "Ge", "Ge", "Ge", "Ge", "Ge", "Ge", "Ge", "Ge", "Ge", "Ge", "Ge", "Ge", "Ge", "Ge", "Ge", "Ge", "Ge", "Ge", "Ge", "Ge", "Ge", "Ge", "Ge", "Ge", "Ge", "Ge", "Ge", "Ge", "Ge", "Ge", "Ge", "Ge", "Ge", "Ge", "Ge", "Ge", "Ge", "Ge", "Ge", "Ge", "Ge", "Ge", "Ge", "Ge", "Ge", "Ge", "Ge", "Ge", "Ge", "Ge", "Ge", "Ge", "Ge", "Ge", "Ge", "Ge", "Ge", "Ge", "Ge", "Ge", "Ge", "Ge", "Ge", "Ge", "Ge", "Ge", "Ge", "Ge", "Ge", "Ge", "Ge", "Ge", "Ge", "Ge", "Ge", "Ge", "Ge", "Ge", "Ge", "Ge", "Ge", "Ge", "Ge", "Ge", "Ge", "Ge", "Ge", "Ge", "Ge", "Ge", "Ge", "Ge", "Ge", "Ge", "Ge", "Ge", "Ge", "Ge", "Ge", "Ge", "Ge", "Ge", "Ge", "Ge", "Ge", "Ge", "Ge", "Ge", "Ge", "Ge", "Ge", "Ge", "Ge", "Ge", "Ge", "Ge", "Ge", "Ge", "Ge", "Ge", "Ge", "Ge", "Ge", "Ge", "Ge", "Ge", "S", "S", "S", "S", "S", "S", "S", "S", "S", "S", "S", "S", "Nb", "Nb", "Nb", "Nb", "Nb", "Nb", "Nb", "Nb", "Nb", "Nb", "Nb", "Nb", "S", "S", "S", "S", "S", "S", "S", "S", "S", "S", "S", "S", "Nb", "Nb", "Nb", "Nb", "Nb", "Nb", "Nb", "Nb", "Nb", "Nb", "Nb", "Nb", "S", "S", "S", "S", "S", "S", "S", "S", "S", "S", "S", "S", "Nb", "Nb", "Nb", "Nb", "Nb", "Nb", "Nb", "Nb", "Nb", "Nb", "Nb", "Nb", "S", "S", "S", "S", "S", "S", "S", "S", "S", "S", "S", "S", "Nb", "Nb", "Nb", "Nb", "Nb", "Nb", "Nb", "Nb", "Nb", "Nb", "Nb", "Nb", "S", "S", "S", "S", "S", "S", "S", "S", "S", "S", "S", "S"], "cartesian_positions_angstrom": [[-3.657, -8.732, -15.314], [-6.363, -6.778, -15.292], [-2.978, -2.06, -15.279], [-5.625, -0.162, -15.251], [-5.676, -3.1, -15.182], [-2.984, -4.933, -15.182], [-8.975, -4.94, -15.252], [-8.318, 1.715, -15.238], [-6.338, -9.718, -15.177], [-9.056, -7.8, -15.152], [-8.365, -1.162, -15.169], [-11.708, -5.908, -15.143], [-4.273, -6.726, -13.944], [-9.638, -2.959, -13.889], [-3.596, -0.123, -13.863], [-6.276, 1.76, -13.851], [-6.947, -4.867, -13.843], [-0.959, -2.016, -13.806], [-7.265, -8.185, -13.539], [-6.59, -1.578, -13.538], [-3.938, -3.44, -13.505], [-9.302, 0.334, -13.497], [-9.97, -6.286, -13.479], [-4.611, -10.062, -13.499], [-4.146, -7.223, -11.668], [-9.774, -2.434, -11.566], [-1.804, -1.819, -11.486], [-6.576, -7.844, -11.299], [-6.186, -1.67, -11.176], [-4.192, -0.18, -10.165], [-7.797, -0.002, -10.032], [-10.078, -4.549, -10.309], [-0.215, -0.172, -10.22], [-1.781, -4.115, -10.232], [-7.86, -5.837, -10.15], [-6.078, -4.04, -10.098], [-3.956, -5.341, -10.129], [-2.195, 1.387, -10.002], [-5.944, 1.683, -10.278], [-3.986, -7.014, -8.141], [-10.059, -2.966, -8.173], [-4.001, -1.441, -8.032], [-8.025, 4.287, -8.046], [-1.956, -2.878, -8.051], [-8.024, -7.078, -8.006], [-8.067, -1.433, -8.022], [-6.022, -8.498, -8.004], [-6.012, 2.819, -8.07], [-6.042, -2.822, -7.966], [-6.02, -4.257, -6.02], [-6.02, 1.419, -6.02], [-2.007, -4.257, -6.02], [-2.007, 1.419, -6.02], [-10.033, -4.257, -6.02], [-4.013, 0.0, -6.02], [-8.027, -5.676, -6.02], [0.0, 0.0, -6.02], [-4.013, -5.676, -6.02], [-8.027, 0.0, -6.02], [-4.013, -1.419, -4.013], [-8.027, -7.095, -4.013], [-8.027, 4.257, -4.013], [-4.013, -7.095, -4.013], [-8.027, -1.419, -4.013], [-6.02, -8.514, -4.013], [-6.02, -2.838, -4.013], [-10.033, -2.838, -4.013], [-2.007, -2.838, -4.013], [-6.02, 2.838, -4.013], [-2.007, 1.419, -2.007], [-6.02, -4.257, -2.007], [-10.033, -4.257, -2.007], [-2.007, -4.257, -2.007], [-6.02, 1.419, -2.007], [-4.013, -5.676, -2.007], [-4.013, 0.0, -2.007], [-8.027, 0.0, -2.007], [0.0, 0.0, -2.007], [-8.027, -5.676, -2.007], [-4.013, -7.095, 0.0], [-4.013, -1.419, 0.0], [-8.027, -1.419, 0.0], [-8.027, 4.257, 0.0], [-8.027, -7.095, 0.0], [-2.007, -2.838, 0.0], [-6.02, -8.514, 0.0], [-6.02, 2.838, 0.0], [-10.033, -2.838, 0.0], [-6.02, -2.838, 0.0], [-2.007, -4.257, 2.007], [-2.007, 1.419, 2.007], [-6.02, 1.419, 2.007], [-10.033, -4.257, 2.007], [-6.02, -4.257, 2.007], [0.0, 0.0, 2.007], [-4.013, -5.676, 2.007], [-8.027, -5.676, 2.007], [-8.027, 0.0, 2.007], [-4.013, 0.0, 2.007], [-8.027, 4.257, 4.013], [-4.013, -7.095, 4.013], [-8.027, -7.095, 4.013], [-8.027, -1.419, 4.013], [-4.013, -1.419, 4.013], [-10.033, -2.838, 4.013], [-2.007, -2.838, 4.013], [-6.02, -2.838, 4.013], [-6.02, 2.838, 4.013], [-6.02, -8.514, 4.013], [-10.033, -4.257, 6.02], [-2.007, -4.257, 6.02], [-6.02, -4.257, 6.02], [-6.02, 1.419, 6.02], [-2.007, 1.419, 6.02], [-8.027, 0.0, 6.02], [0.0, 0.0, 6.02], [-4.013, 0.0, 6.02], [-8.027, -5.676, 6.02], [-4.013, -5.676, 6.02], [-3.991, -7.096, 8.005], [-3.998, -1.455, 8.013], [-6.044, -2.812, 8.013], [-8.038, 4.259, 8.034], [-6.04, 2.836, 8.017], [-6.022, -8.514, 8.032], [-10.023, -2.837, 8.032], [-8.039, -7.087, 8.053], [-8.047, -1.374, 8.078], [-1.981, -2.879, 8.076], [-6.024, -4.284, 9.963], [-3.967, -5.623, 9.961], [-4.048, -0.008, 9.985], [-2.024, 1.399, 10.029], [-6.049, 1.408, 10.014], [-10.051, -4.25, 10.042], [-8.008, 5.64, 10.067], [-8.046, -5.708, 10.104], [-1.973, -4.146, 10.226], [-8.047, -0.116, 10.24], [-6.19, -8.366, 11.908], [-4.13, -7.087, 11.923], [-5.751, 2.874, 11.986], [-5.826, -3.107, 12.113], [-4.205, -1.189, 12.148], [-7.781, 4.334, 12.196], [-10.267, -3.042, 12.212], [-8.049, -1.872, 12.236], [-1.992, -2.465, 12.257], [-8.004, -6.773, 12.367], [-4.574, -5.088, 13.344], [-5.509, 0.764, 13.351], [-11.494, -4.892, 13.553], [-2.162, -4.386, 13.762], [-7.914, 0.022, 13.76], [-1.859, 1.36, 13.742], [-2.726, -7.502, 15.556], [-7.42, 2.9, 15.572], [-8.069, -3.705, 15.547], [-5.358, -5.571, 15.566], [-4.775, 1.017, 15.606], [-2.085, -0.896, 15.587], [-11.083, -5.153, 15.891], [-5.081, -2.284, 15.911], [-5.756, -8.97, 15.911], [-8.424, -7.039, 15.911], [-7.778, -0.421, 16.024], [-2.386, -4.17, 16.05], [-6.334, -4.084, 17.22], [-8.367, 4.414, 17.229], [-6.396, -6.983, 17.292], [-5.682, 2.547, 17.25], [-9.023, -5.094, 17.312], [-9.05, -2.246, 17.245], [-3.67, -6.02, 17.256], [-3.003, 0.618, 17.272], [-3.69, -8.874, 17.336], [-3.099, -2.188, 17.381], [-5.674, -0.376, 17.374], [-8.337, 1.582, 17.418], [-4.944, -10.631, 18.834], [-7.612, -8.715, 18.838], [-3.95, -0.686, 19.214], [-4.278, -4.013, 18.844], [-4.621, -7.326, 19.169], [-10.305, -6.834, 18.839], [-6.593, 1.204, 19.208], [-6.96, -2.129, 18.836], [-7.276, -5.436, 19.149], [-1.273, -2.564, 19.194], [-9.624, -0.233, 18.833], [-9.964, -3.555, 19.173], [-2.681, 1.099, 20.596], [-5.349, 2.99, 20.598], [-6.013, -0.786, 20.73], [-6.028, -3.654, 20.593], [-6.67, -7.387, 20.728], [-8.031, 4.879, 20.599], [-8.681, 1.118, 20.719], [-8.705, -1.76, 20.594], [-9.334, -5.508, 20.72], [-3.336, -2.671, 20.73], [-3.35, -5.54, 20.592], [-3.999, -9.286, 20.718], [-2.078, -0.89, 22.143], [-4.753, 1.0, 22.141], [-5.099, -2.331, 22.48], [-5.416, -5.624, 22.146], [-5.759, -8.944, 22.48], [-7.426, 2.892, 22.141], [-7.776, -0.433, 22.474], [-8.092, -3.736, 22.145], [-8.434, -7.052, 22.486], [-2.417, -4.218, 22.474], [-2.746, -7.517, 22.141], [-11.106, -5.157, 22.476], [-2.973, 0.682, 23.911], [-5.645, 2.572, 23.911], [-5.73, -0.384, 23.991], [-6.312, -4.053, 23.915], [-6.392, -7.003, 23.996], [-8.319, 4.467, 23.907], [-8.403, 1.51, 23.992], [-8.989, -2.156, 23.91], [-9.067, -5.112, 23.998], [-3.053, -2.274, 23.992], [-3.634, -5.94, 23.912], [-3.719, -8.892, 23.996], [-4.962, -10.655, 25.612], [-7.637, -8.764, 25.621], [-3.953, -0.708, 25.632], [-4.29, -4.034, 25.619], [-4.616, -7.321, 25.639], [-10.316, -6.872, 25.621], [-6.628, 1.182, 25.629], [-6.97, -2.145, 25.619], [-7.29, -5.438, 25.644], [-1.274, -2.596, 25.626], [-9.645, -0.252, 25.618], [-9.967, -3.541, 25.633], [-2.954, 0.681, 27.337], [-5.641, 2.576, 27.332], [-5.735, -0.383, 27.281], [-6.293, -4.042, 27.343], [-6.392, -7.008, 27.29], [-8.32, 4.472, 27.335], [-8.411, 1.506, 27.272], [-8.982, -2.148, 27.342], [-9.077, -5.107, 27.278], [-3.045, -2.279, 27.28], [-3.625, -5.927, 27.347], [-3.719, -8.896, 27.275], [-2.067, -0.875, 29.096], [-4.726, 1.013, 29.077], [-5.069, -2.306, 28.813], [-5.402, -5.607, 29.1], [-5.747, -8.96, 28.817], [-7.415, 2.905, 29.074], [-7.77, -0.42, 28.816], [-8.074, -3.72, 29.086], [-8.445, -7.051, 28.802], [-2.404, -4.197, 28.828], [-2.736, -7.504, 29.088], [-11.125, -5.16, 28.812]]}, "structure_relaxed_in_r2scan": {"lattice_angstrom": [[-8.027, 5.676, 0.0], [-4.013, -11.351, 0.0], [-2.959, 1.295, 45.847]], "species": ["Nb", "Nb", "Nb", "Nb", "Nb", "Nb", "Nb", "Nb", "Nb", "Nb", "Nb", "Nb", "S", "S", "S", "S", "S", "S", "S", "S", "S", "S", "S", "S", "Ge", "Ge", "Ge", "Ge", "Ge", "Ge", "Ge", "Ge", "Ge", "Ge", "Ge", "Ge", "Ge", "Ge", "Ge", "Ge", "Ge", "Ge", "Ge", "Ge", "Ge", "Ge", "Ge", "Ge", "Ge", "Ge", "Ge", "Ge", "Ge", "Ge", "Ge", "Ge", "Ge", "Ge", "Ge", "Ge", "Ge", "Ge", "Ge", "Ge", "Ge", "Ge", "Ge", "Ge", "Ge", "Ge", "Ge", "Ge", "Ge", "Ge", "Ge", "Ge", "Ge", "Ge", "Ge", "Ge", "Ge", "Ge", "Ge", "Ge", "Ge", "Ge", "Ge", "Ge", "Ge", "Ge", "Ge", "Ge", "Ge", "Ge", "Ge", "Ge", "Ge", "Ge", "Ge", "Ge", "Ge", "Ge", "Ge", "Ge", "Ge", "Ge", "Ge", "Ge", "Ge", "Ge", "Ge", "Ge", "Ge", "Ge", "Ge", "Ge", "Ge", "Ge", "Ge", "Ge", "Ge", "Ge", "Ge", "Ge", "Ge", "Ge", "Ge", "Ge", "Ge", "Ge", "Ge", "Ge", "Ge", "Ge", "Ge", "Ge", "Ge", "Ge", "Ge", "Ge", "Ge", "Ge", "Ge", "Ge", "Ge", "Ge", "Ge", "Ge", "Ge", "Ge", "Ge", "Ge", "Ge", "Ge", "Ge", "S", "S", "S", "S", "S", "S", "S", "S", "S", "S", "S", "S", "Nb", "Nb", "Nb", "Nb", "Nb", "Nb", "Nb", "Nb", "Nb", "Nb", "Nb", "Nb", "S", "S", "S", "S", "S", "S", "S", "S", "S", "S", "S", "S", "Nb", "Nb", "Nb", "Nb", "Nb", "Nb", "Nb", "Nb", "Nb", "Nb", "Nb", "Nb", "S", "S", "S", "S", "S", "S", "S", "S", "S", "S", "S", "S", "Nb", "Nb", "Nb", "Nb", "Nb", "Nb", "Nb", "Nb", "Nb", "Nb", "Nb", "Nb", "S", "S", "S", "S", "S", "S", "S", "S", "S", "S", "S", "S", "Nb", "Nb", "Nb", "Nb", "Nb", "Nb", "Nb", "Nb", "Nb", "Nb", "Nb", "Nb", "S", "S", "S", "S", "S", "S", "S", "S", "S", "S", "S", "S"], "cartesian_positions_angstrom": [[-3.726, -8.719, -15.304], [-6.418, -6.755, -15.278], [-3.023, -2.042, -15.25], [-5.681, -0.134, -15.242], [-5.736, -3.09, -15.185], [-3.054, -4.912, -15.19], [-9.034, -4.934, -15.25], [-8.406, 1.766, -15.216], [-6.408, -9.712, -15.18], [-9.116, -7.782, -15.144], [-8.417, -1.122, -15.173], [-11.791, -5.884, -15.136], [-4.323, -6.719, -13.932], [-9.691, -2.935, -13.894], [-3.667, -0.101, -13.838], [-6.353, 1.784, -13.833], [-7.005, -4.85, -13.823], [-1.052, -1.979, -13.73], [-7.325, -8.17, -13.522], [-6.651, -1.578, -13.527], [-4.015, -3.442, -13.501], [-9.383, 0.342, -13.494], [-10.044, -6.275, -13.477], [-4.683, -10.041, -13.494], [-4.178, -7.207, -11.65], [-9.818, -2.426, -11.572], [-1.735, -1.81, -11.364], [-6.62, -7.789, -11.309], [-6.287, -1.676, -11.162], [-3.958, -0.462, -10.361], [-7.697, 0.095, -9.938], [-10.071, -4.52, -10.284], [-0.234, -0.088, -10.134], [-1.771, -4.103, -10.159], [-7.867, -5.805, -10.107], [-6.082, -4.035, -10.088], [-3.956, -5.336, -10.119], [-2.256, 1.448, -10.015], [-5.77, 1.641, -10.339], [-3.976, -7.02, -8.134], [-10.045, -2.953, -8.158], [-3.974, -1.444, -8.053], [-8.026, 4.27, -8.028], [-1.956, -2.875, -8.004], [-8.021, -7.073, -7.996], [-8.049, -1.433, -8.009], [-6.024, -8.483, -7.989], [-6.001, 2.811, -8.101], [-6.024, -2.82, -7.964], [-6.02, -4.257, -6.02], [-6.02, 1.419, -6.02], [-2.007, -4.257, -6.02], [-2.007, 1.419, -6.02], [-10.033, -4.257, -6.02], [-4.013, 0.0, -6.02], [-8.027, -5.676, -6.02], [0.0, 0.0, -6.02], [-4.013, -5.676, -6.02], [-8.027, 0.0, -6.02], [-4.013, -1.419, -4.013], [-8.027, -7.095, -4.013], [-8.027, 4.257, -4.013], [-4.013, -7.095, -4.013], [-8.027, -1.419, -4.013], [-6.02, -8.514, -4.013], [-6.02, -2.838, -4.013], [-10.033, -2.838, -4.013], [-2.007, -2.838, -4.013], [-6.02, 2.838, -4.013], [-2.007, 1.419, -2.007], [-6.02, -4.257, -2.007], [-10.033, -4.257, -2.007], [-2.007, -4.257, -2.007], [-6.02, 1.419, -2.007], [-4.013, -5.676, -2.007], [-4.013, 0.0, -2.007], [-8.027, 0.0, -2.007], [0.0, 0.0, -2.007], [-8.027, -5.676, -2.007], [-4.013, -7.095, 0.0], [-4.013, -1.419, 0.0], [-8.027, -1.419, 0.0], [-8.027, 4.257, 0.0], [-8.027, -7.095, 0.0], [-2.007, -2.838, 0.0], [-6.02, -8.514, 0.0], [-6.02, 2.838, 0.0], [-10.033, -2.838, 0.0], [-6.02, -2.838, 0.0], [-2.007, -4.257, 2.007], [-2.007, 1.419, 2.007], [-6.02, 1.419, 2.007], [-10.033, -4.257, 2.007], [-6.02, -4.257, 2.007], [0.0, 0.0, 2.007], [-4.013, -5.676, 2.007], [-8.027, -5.676, 2.007], [-8.027, 0.0, 2.007], [-4.013, 0.0, 2.007], [-8.027, 4.257, 4.013], [-4.013, -7.095, 4.013], [-8.027, -7.095, 4.013], [-8.027, -1.419, 4.013], [-4.013, -1.419, 4.013], [-10.033, -2.838, 4.013], [-2.007, -2.838, 4.013], [-6.02, -2.838, 4.013], [-6.02, 2.838, 4.013], [-6.02, -8.514, 4.013], [-10.033, -4.257, 6.02], [-2.007, -4.257, 6.02], [-6.02, -4.257, 6.02], [-6.02, 1.419, 6.02], [-2.007, 1.419, 6.02], [-8.027, 0.0, 6.02], [0.0, 0.0, 6.02], [-4.013, 0.0, 6.02], [-8.027, -5.676, 6.02], [-4.013, -5.676, 6.02], [-3.991, -7.1, 7.996], [-3.999, -1.449, 8.018], [-6.036, -2.815, 8.018], [-8.037, 4.259, 8.021], [-6.04, 2.844, 8.011], [-6.023, -8.508, 8.032], [-10.022, -2.828, 8.015], [-8.037, -7.078, 8.061], [-8.043, -1.381, 8.068], [-1.978, -2.865, 8.06], [-6.019, -4.293, 9.963], [-3.96, -5.626, 9.95], [-4.04, 0.013, 9.975], [-2.012, 1.412, 10.034], [-6.046, 1.421, 10.016], [-10.052, -4.238, 10.01], [-8.007, 5.656, 10.034], [-8.057, -5.697, 10.106], [-1.972, -4.147, 10.197], [-8.036, -0.098, 10.21], [-6.189, -8.327, 11.896], [-4.123, -7.077, 11.914], [-5.738, 2.9, 11.98], [-5.813, -3.091, 12.094], [-4.201, -1.18, 12.121], [-7.774, 4.361, 12.167], [-10.257, -3.04, 12.177], [-8.052, -1.867, 12.226], [-1.978, -2.44, 12.226], [-7.998, -6.734, 12.388], [-4.533, -5.076, 13.335], [-5.518, 0.784, 13.34], [-11.495, -4.873, 13.535], [-2.135, -4.347, 13.749], [-7.919, 0.018, 13.76], [-1.867, 1.37, 13.704], [-2.72, -7.501, 15.557], [-7.415, 2.907, 15.587], [-8.073, -3.689, 15.54], [-5.339, -5.555, 15.548], [-4.774, 1.02, 15.594], [-2.066, -0.914, 15.589], [-11.091, -5.155, 15.878], [-5.082, -2.289, 15.958], [-5.752, -8.987, 15.907], [-8.417, -7.034, 15.921], [-7.784, -0.423, 16.028], [-2.373, -4.193, 16.049], [-6.366, -4.105, 17.21], [-8.368, 4.399, 17.248], [-6.383, -7.008, 17.292], [-5.688, 2.54, 17.256], [-9.046, -5.09, 17.307], [-9.06, -2.264, 17.255], [-3.681, -6.05, 17.254], [-3.01, 0.584, 17.255], [-3.676, -8.884, 17.339], [-3.058, -2.217, 17.392], [-5.7, -0.351, 17.384], [-8.337, 1.584, 17.431], [-4.964, -10.65, 18.84], [-7.614, -8.747, 18.842], [-3.956, -0.7, 19.19], [-4.298, -4.043, 18.848], [-4.627, -7.347, 19.154], [-10.314, -6.856, 18.855], [-6.598, 1.197, 19.198], [-6.969, -2.148, 18.844], [-7.285, -5.458, 19.123], [-1.27, -2.575, 19.195], [-9.64, -0.251, 18.841], [-9.97, -3.565, 19.166], [-2.688, 1.088, 20.613], [-5.34, 2.98, 20.609], [-6.018, -0.798, 20.71], [-6.04, -3.672, 20.612], [-6.671, -7.398, 20.703], [-8.039, 4.869, 20.611], [-8.689, 1.104, 20.708], [-8.712, -1.778, 20.609], [-9.341, -5.519, 20.695], [-3.34, -2.688, 20.699], [-3.366, -5.558, 20.611], [-4.003, -9.306, 20.701], [-2.072, -0.885, 22.188], [-4.748, 1.005, 22.184], [-5.09, -2.325, 22.437], [-5.412, -5.616, 22.19], [-5.757, -8.939, 22.446], [-7.417, 2.898, 22.178], [-7.77, -0.43, 22.438], [-8.085, -3.727, 22.191], [-8.423, -7.044, 22.449], [-2.418, -4.212, 22.434], [-2.739, -7.51, 22.184], [-11.1, -5.154, 22.443], [-2.952, 0.719, 23.962], [-5.616, 2.62, 23.96], [-5.76, -0.439, 23.982], [-6.272, -4.011, 23.966], [-6.421, -7.047, 23.991], [-8.28, 4.496, 23.957], [-8.439, 1.463, 23.977], [-8.962, -2.113, 23.962], [-9.095, -5.161, 23.988], [-3.09, -2.323, 23.986], [-3.605, -5.896, 23.964], [-3.749, -8.937, 23.989], [-4.962, -10.654, 25.611], [-7.634, -8.763, 25.627], [-3.968, -0.725, 25.633], [-4.287, -4.031, 25.631], [-4.623, -7.34, 25.635], [-10.316, -6.872, 25.633], [-6.643, 1.167, 25.611], [-6.97, -2.145, 25.629], [-7.299, -5.455, 25.633], [-1.287, -2.619, 25.622], [-9.643, -0.247, 25.617], [-9.984, -3.56, 25.628], [-2.921, 0.708, 27.292], [-5.622, 2.6, 27.282], [-5.775, -0.392, 27.287], [-6.275, -4.018, 27.296], [-6.41, -7.031, 27.291], [-8.307, 4.509, 27.288], [-8.422, 1.466, 27.279], [-8.966, -2.109, 27.287], [-9.092, -5.144, 27.278], [-3.055, -2.292, 27.292], [-3.59, -5.899, 27.296], [-3.746, -8.926, 27.291], [-2.059, -0.863, 29.05], [-4.726, 1.017, 29.026], [-5.074, -2.295, 28.806], [-5.393, -5.603, 29.052], [-5.752, -8.961, 28.819], [-7.412, 2.91, 29.017], [-7.768, -0.419, 28.823], [-8.076, -3.714, 29.024], [-8.445, -7.052, 28.805], [-2.401, -4.182, 28.831], [-2.731, -7.497, 29.038], [-11.112, -5.158, 28.815]]}}, {"contact_face": "(0001)", "contact_strains_percent": [-0.6, -2.6], "area_angstrom2": 91.1, "formula": "Ge104Nb50S60", "electron_barrier_eV": 0.24, "hole_barrier_eV": 0.41, "interface_energy_J_per_m2": 0.58, "k_mesh": [6, 2, 1], "largest_force_eV_per_angstrom": 0.11, "relaxation_settled": true, "thickest_mixed_layer_angstrom": 0.0, "contact_atoms": 110, "contact_atoms_over_3.6_angstrom_from_the_semiconductors": 90, "structure_from_the_learned_potential": {"lattice_angstrom": [[0.0, 5.676, 0.0], [-16.053, 0.0, 0.0], [4.423, -0.497, 45.507]], "species": ["Nb", "Nb", "Nb", "Nb", "Nb", "Nb", "Nb", "Nb", "Nb", "Nb", "S", "S", "S", "S", "S", "S", "S", "S", "S", "S", "Ge", "Ge", "Ge", "Ge", "Ge", "Ge", "Ge", "Ge", "Ge", "Ge", "Ge", "Ge", "Ge", "Ge", "Ge", "Ge", "Ge", "Ge", "Ge", "Ge", "Ge", "Ge", "Ge", "Ge", "Ge", "Ge", "Ge", "Ge", "Ge", "Ge", "Ge", "Ge", "Ge", "Ge", "Ge", "Ge", "Ge", "Ge", "Ge", "Ge", "Ge", "Ge", "Ge", "Ge", "Ge", "Ge", "Ge", "Ge", "Ge", "Ge", "Ge", "Ge", "Ge", "Ge", "Ge", "Ge", "Ge", "Ge", "Ge", "Ge", "Ge", "Ge", "Ge", "Ge", "Ge", "Ge", "Ge", "Ge", "Ge", "Ge", "Ge", "Ge", "Ge", "Ge", "Ge", "Ge", "Ge", "Ge", "Ge", "Ge", "Ge", "Ge", "Ge", "Ge", "Ge", "Ge", "Ge", "Ge", "Ge", "Ge", "Ge", "Ge", "Ge", "Ge", "Ge", "Ge", "Ge", "Ge", "Ge", "Ge", "Ge", "Ge", "Ge", "Ge", "S", "S", "S", "S", "S", "S", "S", "S", "S", "S", "Nb", "Nb", "Nb", "Nb", "Nb", "Nb", "Nb", "Nb", "Nb", "Nb", "S", "S", "S", "S", "S", "S", "S", "S", "S", "S", "Nb", "Nb", "Nb", "Nb", "Nb", "Nb", "Nb", "Nb", "Nb", "Nb", "S", "S", "S", "S", "S", "S", "S", "S", "S", "S", "Nb", "Nb", "Nb", "Nb", "Nb", "Nb", "Nb", "Nb", "Nb", "Nb", "S", "S", "S", "S", "S", "S", "S", "S", "S", "S", "Nb", "Nb", "Nb", "Nb", "Nb", "Nb", "Nb", "Nb", "Nb", "Nb", "S", "S", "S", "S", "S", "S", "S", "S", "S", "S"], "cartesian_positions_angstrom": [[0.009, 3.572, -16.05], [-1.6, 1.176, -15.941], [-14.427, 1.175, -15.938], [-12.856, 3.566, -15.949], [-3.173, 3.569, -15.952], [-6.373, 3.571, -15.854], [-9.658, 3.569, -15.852], [-4.783, 1.18, -15.796], [-11.244, 1.177, -15.792], [-8.013, 1.212, -15.736], [-1.534, 4.775, -14.582], [-14.499, 4.772, -14.584], [-8.016, 4.756, -14.414], [-4.707, 4.757, -14.433], [-11.326, 4.754, -14.428], [0.011, 1.886, -14.293], [-12.981, 1.911, -14.165], [-3.05, 1.913, -14.17], [-6.336, 1.906, -14.078], [-9.69, 1.904, -14.074], [-0.001, 4.294, -12.318], [-11.941, 4.297, -12.091], [-13.96, 2.886, -12.077], [-4.099, 4.302, -12.093], [-2.088, 2.882, -12.072], [-8.018, 4.294, -12.049], [-6.061, 2.867, -11.907], [-9.975, 2.865, -11.905], [0.002, 5.642, -10.173], [-14.031, 1.403, -10.097], [-2.018, 1.403, -10.093], [-12.004, 0.024, -10.06], [-4.042, 0.023, -10.057], [-8.021, 5.687, -10.021], [-10.006, 1.404, -9.961], [-6.038, 1.406, -9.962], [0.004, 4.289, -8.08], [-14.063, 2.819, -8.062], [-1.985, 2.821, -8.06], [-12.059, 4.262, -8.047], [-3.989, 4.261, -8.046], [-10.04, 2.859, -8.001], [-8.024, 4.257, -8.022], [-6.009, 2.858, -8.0], [-14.047, 1.419, -6.02], [-10.033, 1.419, -6.02], [-6.02, 1.419, -6.02], [-2.007, 1.419, -6.02], [-12.04, 0.0, -6.02], [-8.027, 0.0, -6.02], [-4.013, 0.0, -6.02], [0.0, 0.0, -6.02], [-12.04, 4.257, -4.013], [-8.027, 4.257, -4.013], [-4.013, 4.257, -4.013], [0.0, 4.257, -4.013], [-10.033, 2.838, -4.013], [-6.02, 2.838, -4.013], [-2.007, 2.838, -4.013], [-14.047, 2.838, -4.013], [-10.033, 1.419, -2.007], [-6.02, 1.419, -2.007], [-2.007, 1.419, -2.007], [-14.047, 1.419, -2.007], [-8.027, 0.0, -2.007], [-4.013, 0.0, -2.007], [0.0, 0.0, -2.007], [-12.04, 0.0, -2.007], [-8.027, 4.257, 0.0], [-4.013, 4.257, 0.0], [0.0, 4.257, 0.0], [-12.04, 4.257, 0.0], [-6.02, 2.838, 0.0], [-2.007, 2.838, 0.0], [-14.047, 2.838, 0.0], [-10.033, 2.838, 0.0], [-6.02, 1.419, 2.007], [-2.007, 1.419, 2.007], [-14.047, 1.419, 2.007], [-10.033, 1.419, 2.007], [-4.013, 0.0, 2.007], [0.0, 0.0, 2.007], [-12.04, 0.0, 2.007], [-8.027, 0.0, 2.007], [-4.013, 4.257, 4.013], [0.0, 4.257, 4.013], [-12.04, 4.257, 4.013], [-8.027, 4.257, 4.013], [-2.007, 2.838, 4.013], [-14.047, 2.838, 4.013], [-10.033, 2.838, 4.013], [-6.02, 2.838, 4.013], [-2.007, 1.419, 6.02], [-14.047, 1.419, 6.02], [-10.033, 1.419, 6.02], [-6.02, 1.419, 6.02], [0.0, 0.0, 6.02], [-12.04, 0.0, 6.02], [-8.027, 0.0, 6.02], [-4.013, 0.0, 6.02], [-8.02, 4.236, 8.0], [-12.05, 4.236, 8.002], [-10.036, 2.837, 8.022], [-6.001, 2.833, 8.045], [-14.07, 2.831, 8.048], [-3.997, 4.272, 8.059], [-0.018, 4.275, 8.062], [-2.007, 2.808, 8.078], [-8.052, 5.684, 9.963], [-12.019, 5.685, 9.964], [-10.035, 1.403, 10.021], [-6.056, 1.392, 10.055], [-14.017, 1.392, 10.062], [-16.043, 5.687, 10.099], [-4.03, 5.692, 10.088], [-2.01, 1.452, 10.17], [-11.983, 4.225, 11.912], [-8.069, 4.224, 11.91], [-10.026, 2.797, 12.05], [-15.965, 4.209, 12.086], [-4.095, 4.214, 12.07], [-6.104, 2.791, 12.088], [-13.949, 2.791, 12.096], [-2.01, 2.799, 12.314], [-11.694, 5.183, 14.086], [-8.342, 5.185, 14.083], [-14.979, 5.177, 14.179], [-5.052, 5.18, 14.171], [-1.986, 5.204, 14.299], [-6.709, 2.337, 14.432], [-13.325, 2.334, 14.438], [-10.019, 2.334, 14.416], [-0.439, 2.316, 14.59], [-3.53, 2.317, 14.581], [-10.016, 0.209, 15.743], [-13.243, 0.241, 15.804], [-6.788, 0.242, 15.797], [-11.658, 3.516, 15.86], [-8.375, 3.518, 15.857], [-14.854, 3.52, 15.96], [-5.174, 3.521, 15.951], [-0.374, 0.24, 15.948], [-3.601, 0.242, 15.941], [-1.987, 3.515, 16.054], [-0.362, 4.279, 17.849], [-14.803, 1.436, 17.584], [-3.619, 4.28, 17.841], [-1.991, 1.424, 17.631], [-6.824, 4.28, 17.745], [-5.229, 1.438, 17.573], [-10.016, 4.26, 17.692], [-8.417, 1.416, 17.482], [-13.207, 4.278, 17.756], [-11.613, 1.416, 17.487], [-1.996, 3.131, 19.429], [-0.359, 0.672, 19.361], [-5.232, 3.128, 19.406], [-3.624, 0.671, 19.355], [-8.422, 3.111, 19.355], [-6.834, 0.649, 19.312], [-11.607, 3.109, 19.36], [-10.009, 0.628, 19.281], [-14.803, 3.127, 19.416], [-13.19, 0.65, 19.318], [-0.384, 2.356, 21.124], [-14.818, 5.187, 21.007], [-3.613, 2.352, 21.118], [-1.998, 5.196, 21.003], [-6.823, 2.329, 21.101], [-5.216, 5.183, 20.998], [-10.009, 2.313, 21.082], [-8.413, 5.16, 20.983], [-13.206, 2.33, 21.108], [-11.604, 5.16, 20.986], [-2.009, 3.311, 22.766], [-0.402, 0.473, 22.762], [-5.203, 3.304, 22.764], [-3.604, 0.478, 22.766], [-8.408, 3.288, 22.754], [-6.802, 0.463, 22.758], [-11.604, 3.282, 22.752], [-10.002, 0.448, 22.749], [-14.834, 3.298, 22.759], [-13.207, 0.454, 22.752], [-0.408, 4.269, 24.409], [-14.844, 1.408, 24.507], [-3.602, 4.285, 24.435], [-2.004, 1.435, 24.528], [-6.788, 4.267, 24.414], [-5.193, 1.434, 24.532], [-9.999, 4.244, 24.396], [-8.39, 1.409, 24.516], [-13.23, 4.242, 24.391], [-11.61, 1.397, 24.51], [-2.002, 3.489, 26.157], [-0.417, 0.272, 26.2], [-5.188, 3.487, 26.16], [-3.596, 0.293, 26.238], [-8.379, 3.467, 26.106], [-6.77, 0.27, 26.205], [-11.617, 3.464, 26.082], [-9.982, 0.248, 26.16], [-14.86, 3.47, 26.099], [-13.249, 0.248, 26.155], [-0.401, 2.318, 27.759], [-14.859, 5.158, 27.934], [-3.594, 2.336, 27.821], [-1.994, 5.179, 28.034], [-6.786, 2.314, 27.764], [-5.191, 5.177, 28.038], [-9.992, 2.313, 27.669], [-8.379, 5.155, 27.943], [-13.249, 2.315, 27.664], [-11.62, 5.168, 27.883]]}, "structure_relaxed_in_r2scan": {"lattice_angstrom": [[0.0, 5.676, 0.0], [-16.053, 0.0, 0.0], [4.425, -0.442, 45.372]], "species": ["Nb", "Nb", "Nb", "Nb", "Nb", "Nb", "Nb", "Nb", "Nb", "Nb", "S", "S", "S", "S", "S", "S", "S", "S", "S", "S", "Ge", "Ge", "Ge", "Ge", "Ge", "Ge", "Ge", "Ge", "Ge", "Ge", "Ge", "Ge", "Ge", "Ge", "Ge", "Ge", "Ge", "Ge", "Ge", "Ge", "Ge", "Ge", "Ge", "Ge", "Ge", "Ge", "Ge", "Ge", "Ge", "Ge", "Ge", "Ge", "Ge", "Ge", "Ge", "Ge", "Ge", "Ge", "Ge", "Ge", "Ge", "Ge", "Ge", "Ge", "Ge", "Ge", "Ge", "Ge", "Ge", "Ge", "Ge", "Ge", "Ge", "Ge", "Ge", "Ge", "Ge", "Ge", "Ge", "Ge", "Ge", "Ge", "Ge", "Ge", "Ge", "Ge", "Ge", "Ge", "Ge", "Ge", "Ge", "Ge", "Ge", "Ge", "Ge", "Ge", "Ge", "Ge", "Ge", "Ge", "Ge", "Ge", "Ge", "Ge", "Ge", "Ge", "Ge", "Ge", "Ge", "Ge", "Ge", "Ge", "Ge", "Ge", "Ge", "Ge", "Ge", "Ge", "Ge", "Ge", "Ge", "Ge", "Ge", "Ge", "S", "S", "S", "S", "S", "S", "S", "S", "S", "S", "Nb", "Nb", "Nb", "Nb", "Nb", "Nb", "Nb", "Nb", "Nb", "Nb", "S", "S", "S", "S", "S", "S", "S", "S", "S", "S", "Nb", "Nb", "Nb", "Nb", "Nb", "Nb", "Nb", "Nb", "Nb", "Nb", "S", "S", "S", "S", "S", "S", "S", "S", "S", "S", "Nb", "Nb", "Nb", "Nb", "Nb", "Nb", "Nb", "Nb", "Nb", "Nb", "S", "S", "S", "S", "S", "S", "S", "S", "S", "S", "Nb", "Nb", "Nb", "Nb", "Nb", "Nb", "Nb", "Nb", "Nb", "Nb", "S", "S", "S", "S", "S", "S", "S", "S", "S", "S"], "cartesian_positions_angstrom": [[0.009, 3.552, -16.024], [-1.594, 1.179, -15.915], [-14.439, 1.177, -15.912], [-12.875, 3.517, -15.946], [-3.162, 3.516, -15.954], [-6.351, 3.516, -15.813], [-9.689, 3.514, -15.807], [-4.773, 1.19, -15.759], [-11.265, 1.182, -15.752], [-8.021, 1.228, -15.677], [-1.545, 4.743, -14.574], [-14.495, 4.742, -14.568], [-8.019, 4.715, -14.384], [-4.685, 4.723, -14.399], [-11.354, 4.721, -14.387], [0.008, 1.841, -14.252], [-13.0, 1.874, -14.117], [-3.038, 1.875, -14.122], [-6.331, 1.861, -14.02], [-9.708, 1.859, -14.014], [0.001, 4.444, -12.285], [-11.971, 4.243, -12.062], [-14.048, 2.937, -12.041], [-4.078, 4.249, -12.068], [-2.003, 2.941, -12.038], [-8.022, 4.262, -12.029], [-6.057, 2.86, -11.88], [-9.988, 2.86, -11.876], [-0.0, 5.653, -10.106], [-14.044, 1.429, -10.084], [-2.007, 1.43, -10.083], [-12.033, 0.021, -10.066], [-4.016, 0.02, -10.066], [-8.024, 5.685, -10.016], [-10.022, 1.386, -9.954], [-6.025, 1.387, -9.955], [0.001, 4.285, -8.055], [-14.055, 2.833, -8.053], [-1.995, 2.833, -8.052], [-12.054, 4.26, -8.049], [-3.996, 4.261, -8.048], [-10.042, 2.858, -8.004], [-8.025, 4.242, -8.022], [-6.008, 2.858, -8.004], [-14.047, 1.419, -6.02], [-10.033, 1.419, -6.02], [-6.02, 1.419, -6.02], [-2.007, 1.419, -6.02], [-12.04, 0.0, -6.02], [-8.027, 0.0, -6.02], [-4.013, 0.0, -6.02], [0.0, 0.0, -6.02], [-12.04, 4.257, -4.013], [-8.027, 4.257, -4.013], [-4.013, 4.257, -4.013], [0.0, 4.257, -4.013], [-10.033, 2.838, -4.013], [-6.02, 2.838, -4.013], [-2.007, 2.838, -4.013], [-14.047, 2.838, -4.013], [-10.033, 1.419, -2.007], [-6.02, 1.419, -2.007], [-2.007, 1.419, -2.007], [-14.047, 1.419, -2.007], [-8.027, 0.0, -2.007], [-4.013, 0.0, -2.007], [0.0, 0.0, -2.007], [-12.04, 0.0, -2.007], [-8.027, 4.257, 0.0], [-4.013, 4.257, 0.0], [0.0, 4.257, 0.0], [-12.04, 4.257, 0.0], [-6.02, 2.838, 0.0], [-2.007, 2.838, 0.0], [-14.047, 2.838, 0.0], [-10.033, 2.838, 0.0], [-6.02, 1.419, 2.007], [-2.007, 1.419, 2.007], [-14.047, 1.419, 2.007], [-10.033, 1.419, 2.007], [-4.013, 0.0, 2.007], [0.0, 0.0, 2.007], [-12.04, 0.0, 2.007], [-8.027, 0.0, 2.007], [-4.013, 4.257, 4.013], [0.0, 4.257, 4.013], [-12.04, 4.257, 4.013], [-8.027, 4.257, 4.013], [-2.007, 2.838, 4.013], [-14.047, 2.838, 4.013], [-10.033, 2.838, 4.013], [-6.02, 2.838, 4.013], [-2.007, 1.419, 6.02], [-14.047, 1.419, 6.02], [-10.033, 1.419, 6.02], [-6.02, 1.419, 6.02], [0.0, 0.0, 6.02], [-12.04, 0.0, 6.02], [-8.027, 0.0, 6.02], [-4.013, 0.0, 6.02], [-8.018, 4.237, 8.013], [-12.051, 4.238, 8.015], [-10.035, 2.847, 8.034], [-6.007, 2.83, 8.056], [-14.061, 2.829, 8.058], [-4.005, 4.257, 8.057], [-0.009, 4.262, 8.061], [-2.006, 2.805, 8.058], [-8.036, 5.7, 9.977], [-12.034, 5.699, 9.981], [-10.035, 1.404, 10.039], [-6.026, 1.396, 10.081], [-14.043, 1.397, 10.086], [-16.051, 5.654, 10.106], [-4.018, 5.656, 10.094], [-2.009, 1.434, 10.11], [-12.003, 4.23, 11.919], [-8.065, 4.23, 11.912], [-10.033, 2.828, 12.058], [-16.066, 4.146, 12.076], [-4.004, 4.148, 12.057], [-6.083, 2.844, 12.087], [-13.984, 2.839, 12.097], [-2.011, 2.631, 12.288], [-11.71, 5.208, 14.082], [-8.326, 5.21, 14.073], [-14.995, 5.185, 14.197], [-5.028, 5.187, 14.182], [-1.98, 5.213, 14.306], [-6.681, 2.347, 14.435], [-13.353, 2.343, 14.448], [-10.02, 2.356, 14.423], [-0.43, 2.32, 14.609], [-3.539, 2.32, 14.604], [-10.014, 0.169, 15.735], [-13.262, 0.204, 15.827], [-6.766, 0.206, 15.812], [-11.684, 3.541, 15.865], [-8.351, 3.543, 15.857], [-14.876, 3.529, 16.01], [-5.156, 3.533, 15.997], [-0.394, 0.228, 15.976], [-3.578, 0.226, 15.968], [-1.989, 3.49, 16.071], [-0.37, 4.276, 17.84], [-14.806, 1.404, 17.582], [-3.61, 4.278, 17.83], [-1.988, 1.402, 17.641], [-6.82, 4.272, 17.734], [-5.225, 1.408, 17.564], [-10.015, 4.25, 17.665], [-8.417, 1.387, 17.436], [-13.21, 4.268, 17.751], [-11.608, 1.386, 17.446], [-1.996, 3.159, 19.382], [-0.379, 0.639, 19.382], [-5.218, 3.136, 19.351], [-3.616, 0.638, 19.376], [-8.421, 3.09, 19.273], [-6.831, 0.631, 19.314], [-11.604, 3.084, 19.28], [-10.004, 0.616, 19.265], [-14.82, 3.131, 19.361], [-13.186, 0.633, 19.318], [-0.385, 2.386, 21.055], [-14.816, 5.201, 21.045], [-3.613, 2.377, 21.05], [-2.002, 5.206, 21.048], [-6.825, 2.362, 21.024], [-5.218, 5.194, 21.027], [-10.004, 2.345, 21.001], [-8.416, 5.172, 21.001], [-13.198, 2.366, 21.03], [-11.597, 5.175, 21.006], [-2.013, 3.196, 22.72], [-0.41, 0.631, 22.742], [-5.2, 3.188, 22.715], [-3.607, 0.631, 22.746], [-8.402, 3.134, 22.716], [-6.794, 0.615, 22.733], [-11.592, 3.117, 22.712], [-9.998, 0.608, 22.729], [-14.838, 3.144, 22.718], [-13.212, 0.617, 22.734], [-0.407, 4.284, 24.311], [-14.848, 1.42, 24.503], [-3.604, 4.304, 24.348], [-2.01, 1.454, 24.528], [-6.788, 4.288, 24.313], [-5.196, 1.458, 24.527], [-9.996, 4.266, 24.281], [-8.389, 1.429, 24.51], [-13.226, 4.257, 24.274], [-11.607, 1.408, 24.504], [-2.007, 3.56, 26.107], [-0.423, 0.263, 26.136], [-5.192, 3.554, 26.112], [-3.606, 0.291, 26.182], [-8.39, 3.519, 26.039], [-6.772, 0.273, 26.134], [-11.612, 3.507, 26.013], [-9.973, 0.252, 26.083], [-14.846, 3.528, 26.03], [-13.247, 0.242, 26.077], [-0.399, 2.357, 27.66], [-14.864, 5.204, 27.884], [-3.596, 2.377, 27.741], [-2.004, 5.23, 28.001], [-6.79, 2.354, 27.672], [-5.19, 5.228, 28.007], [-9.996, 2.352, 27.569], [-8.374, 5.2, 27.892], [-13.243, 2.353, 27.56], [-11.618, 5.217, 27.816]]}}], "notes_on_the_results": {"notes": ["at electron barriers under 0.28 eV the Fermi level is inside r²SCAN's own conduction band, whose electrons may hold the barrier up", "at hole barriers under 0.02 eV the Fermi level is inside r²SCAN's own valence band, whose holes may hold the barrier up", "the search could add or remove atoms at the chemical potentials given, as if from a reservoir, and the interface energy includes what that gained; had the two crystals been their only source, with pure elements left over, the same cells would give 1.34 J/m², or less if those elements reacted in turn"]}, "run_times": ["structure search with the learned potential PET-MAD, 3 runs (214 to 263 atoms): 895 to 1,311 s each on 16 vCPUs (AMD EPYC).", "r²SCAN relaxation in our DFT code, 3 runs (214 to 263 atoms): 180 to 584 s each on 60 vCPUs (AMD EPYC, Intel Xeon).", "r²SCAN single point in our DFT code (258 atoms): 882 s on 60 vCPUs (AMD EPYC).", "r²SCAN single point in our DFT code, 2 runs (214 to 263 atoms): 160 to 188 s each on 60 vCPUs (AMD EPYC)."]}